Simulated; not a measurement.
{"formula": "Zn3InGaO6", "space_group": "R3m", "property": "point defect", "of": {"defect": "Ga vacancy"}, "method": {"name": "r²SCAN supercell at one k-point, searched from several starting structures in PBEsol, corrected for its size, and set against HSE06's band edges", "program": "VASP 6.6.1, with our DFT code for the band edges and the permittivity, and pydefect 0.10.1 for the correction", "known_error": "This sort of defect wasn't checked systematically, but donors' levels deeper than 0.1 eV were 0.4 eV from measured ones on average, and anion vacancies' 0.6 eV, and localised holes were up to 0.8 eV too deep; formation energies were 0.5 eV off for Schottky and Frenkel pairs, nearly all in halides, and a like calculation of neutral oxygen vacancies was 0.8 eV off."}, "notes": ["Charges from +3 to −3 were calculated, in a supercell of 99 atoms whose images lie 9.9 Å apart. There, at one mean-value k-point, away from Γ, VASP relaxed 50 defect structures with PBEsol, and then, with r²SCAN, the best at each charge that the defect held. A relaxation stops, often at its first step in the second functional, once it is predicted to gain under 4 meV more in the first or 8 meV in the second, and that gain is counted. One that runs out of steps may have up to 50 meV left. The size correction (after Kumagai and Oba) uses a static permittivity of 9.6 to 11.5 by axis.", "At a charge of −1 or above, the vacancy's holes can bond the anions around it in many ways. So further starting structures brought those anions together, or moved one towards the empty site. The most promising new structures, if any, were also relaxed in r²SCAN, and count where it finds them clearly lower. A still lower one isn't ruled out.", "O₂ is taken as no richer than at 1000 K and 1 bar, and all else is at 0 K.", "The remaining notes are on the crystal's structure and ground state.", "The gap of an oxide of Zn, Cd, In or tetravalent Sn in r²SCAN is often half the real one."], "caution": "Some of these results are doubtful; see the notes after them.", "values": {"host_band_gap_eV": 2.8, "stable_charges": null, "transition_levels": [{"charges": "0/-2", "above_valence_band_eV": null, "below_conduction_band_eV": null}, {"charges": "-2/-3", "above_valence_band_eV": 1.73, "below_conduction_band_eV": 1.07, "kind": "hole localised at the defect"}], "formation_energy_with_fermi_level_at_valence_band_top_eV": {"+1": 4.89, "0": null, "-1": 6.94, "-2": 7.31, "-3": 9.04}, "formation_energy_with_fermi_level_in_mid_gap_eV": 4.51, "growth_for_these_energies": {"favours_the_defect": "most", "chemical_potentials_from_elements_at_0_K_eV": {"Ga": -3.76}, "in_equilibrium_with": ["the phases into which the crystal would decompose, in its place", "O₂ gas at 1000 K and 1 bar", "solid ZnO from the Materials Project", "solid ZnGa₂O₄ from the Materials Project"]}, "opposite_growth": {"chemical_potentials_from_elements_at_0_K_eV": {"Ga": -0.81}, "in_equilibrium_with": ["the phases into which the crystal would decompose, in its place", "solid In₂O₃ from the Materials Project", "solid ZnO from the Materials Project", "solid ZnGa₂O₄ from the Materials Project", "solid InO from Alexandria"], "adds_to_formation_energy_eV": 2.95}, "unpaired_electrons": {"-2": 1, "-3": 0}, "capture_of_a_carrier": {"charge_before": -2, "captures": "electron", "zero_phonon_line_eV": 1.07, "relaxation_energy_eV": 0.89, "mean_phonon_energy_meV": 44, "huang_rhys_factor": 20.2, "classical_barrier_to_nonradiative_capture_eV": 0.01, "emission_peak_if_radiative_eV": null, "emission_width_at_300_K_eV": null}}, "structure": {"cell": {"a": 3.288, "c": 41.393}, "sites": [["Zn", "3a", 0, 0, 0], ["Zn", "3a", 0, 0, 0.1243], ["Zn", "3a", 0, 0, 0.5197], ["In", "3a", 0, 0, 0.2599], ["Ga", "3a", 0, 0, 0.3955], ["O", "3a", 0, 0, 0.0624], ["O", "3a", 0, 0, 0.1719], ["O", "3a", 0, 0, 0.3481], ["O", "3a", 0, 0, 0.4431], ["O", "3a", 0, 0, 0.5671], ["O", "3a", 0, 0, 0.9528]], "relaxed_in": "r²SCAN", "starting_structure": "a calculated one from the Materials Project"}, "ground_state": {"method": "r²SCAN", "program": "our DFT code", "energy_above_hull_meV_per_atom": 14, "magnetic_order": "none"}, "notes_on_the_results": {"notes": ["Aligned by the mean electrostatic potential, HSE06's valence-band top lies 0.92 eV below r²SCAN's, and its conduction-band bottom 0.32 eV above r²SCAN's, whose gap is 1.55 eV with the supercell's settings. Unless it is said below, a deep level stays put while those edges move, so its depth changes by that edge's shift.", "The level (0/−2) isn't settled: at a charge of 0, its hole might trap itself in so polar a crystal, and no distortion that would trap it was calculated. At the level (−2/−3) the hole is localised on a single O (one with 1 In and 3 Zn neighbours). Its energy is taken from the orbital that it empties, in the distorted cell with that orbital filled, since r²SCAN would spread it out, and moves with the valence-band top from r²SCAN to HSE06.", "At a charge of −3, its 5 nearest O (at first 1.90 to 1.97 Å away) move by 0.1 to 0.7 Å outwards. At a charge of +1, one O atom nearby moves 2.6 Å, into the empty site, and then has 2 O at 1.48 Å. At a charge of −2 the defect has the localised hole. 76% of its orbital is on one O. The O's 3 bonds to Zn, of 1.91 Å, lengthen by 0.05 Å, and its bond to In, of 2.52 Å, lengthens by 0.70 Å. The O moves 0.47 Å relative to those neighbours.", "At a charge of −1 it or the atoms near it can rearrange, but the best such structure that was found misses being stable by 0.44 eV where it comes nearest: its 5 nearest O (at first 1.90 to 1.97 Å away) move by up to 0.6 Å outwards and 0.4 Å inwards, and two O have formed a bond of 1.53 Å.", "These energies put the crystal 14 meV per atom above its competing phases of other formulas, which is within the functional's error, so it is taken as level with them, which narrows the chemical potentials' range or fixes them.", "At a charge of −2 the defect can capture an electron from the conduction-band bottom, which frees 1.07 eV. The atoms then move, by 4.3 amu^½ Å in mass-weighted distance, and give 0.89 eV to phonons, so the emission peaks at 0.17 eV. Of that relaxation, 0.36 eV is the correction for the cell's size, mostly for the ions' polarisation beyond it. The motion and its forces are only those within the cell. By the forces that set off that motion, the phonons' mean energy is 44 meV, and so the Huang–Rhys factor is 20. That makes the band 0.47 eV wide at half its height in the cold, and 0.56 eV at 300 K. The two states' parabolas cross 0.01 eV up, which is the classical barrier to capture without light. Any error in HSE06's gap passes into these energies. Stiff modes rule the phonons' mean energy, so the Huang–Rhys factor is a lower bound. By these energies so much of what the capture frees goes to phonons that it would hardly give light, so its peak and width are only for information. In our tests in GaN, this method's emission peaks were 0.15 to 0.9 eV too low.", "These further numbers aren't settled. States at a charge of +2 and 0 aren't counted, since this method can't put a further, loosely held hole on the same footing as the trapped first one. If they are counted, then by r²SCAN's own states, at +3, +2, +1, 0, −1, −2 and −3, without the trapped one, (+2/+1) lies 0.42 eV above the valence-band top, (+1/0) lies 0.79 eV above the valence-band top, (0/−3) lies 1.12 eV above the valence-band top and the metastable (0/−1) lies 1.26 eV above the valence-band top.", "Whether a charge more positive than 0 is stable isn't known, since that turns on an energy that this method can't give.", "These numbers aren't settled, and are only for information. The charges that came out stable are +1, −2 and −3. With the Fermi level at the valence-band top, the formation energy came out at 5.61 eV at a charge of +3 and 6.70 eV or less at 0. A bound isn't a run's energy, but that of the next charge with a weakly bound carrier added. Counted from the valence-band top, the runs put the level (+1/−2) at 0.81 eV.", "The size correction reaches 1.8 eV, so the energy at a charge of −3 is less sure. Only the nearest neighbours are listed, so longer bonds may be left out. HSE06 often makes so wide a gap too narrow, by a few tenths of an eV or, in the widest, by over 2 eV, so levels may lie further from one edge or both than is given, and one just inside the true gap may be missed. The edges' error also passes into the formation energies of charged states, and of those with a shallow or localised carrier."]}, "run_times": {"this_property": ["Our DFT code, r²SCAN single point (11 atoms, 100 k-points): 7 s on 4 vCPUs (Intel Xeon Platinum 8488C).", "Our DFT code, HSE06 single point with band energies (11 atoms, 100 k-points, bands at 1 k-point): 48 s on 16 vCPUs (AMD EPYC).", "Our DFT code, r²SCAN single point with band energies (11 atoms, 169 k-points, bands at 4 k-points): 10 s on 4 vCPUs (AMD EPYC).", "Our DFT code, r²SCAN DFPT Γ-point phonons, permittivity and Born charges with their ground state (11 atoms, 128 k-points, further k-points of its own for the field's response): 62 s on 16 vCPUs (AMD EPYC).", "pydefect, finite-size charge corrections, 60 runs: 2 to 3 s each on 4 vCPUs, summing to 2.1 min.", "Its runs, timed or not, include those on the perfect crystal, and any on an element, but not those behind its hull of competing phases."]}}